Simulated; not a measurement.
{"material": "amorphous Al₂Hf₂O₇ on monolayer WSe₂", "family": "amorphous insulators on monolayer channels", "design": {"channel": "WSe2", "host": "Hf", "guest": "Al", "share": 0.5, "nitrogen": 0}, "what": "one cell of amorphous Al₂Hf₂O₇", "formula": "Al20Hf20O70", "method": "Quenched from the melt with the learned potential PET-MAD, which also gave the vibrations, and relaxed with its cell in r²SCAN (our DFT code). The gap with vibrations is from one snapshot, so its difference from the gap at rest is noisy. A gap is at Γ. It passes over one filled level for every 20 anions, and up to as many empty ones that are spread over fewer than ten atoms. The optical permittivity is from r²SCAN in VASP.", "check_against_measurements": {"summary": "This method failed its check, against 20 barriers for holes by photoemission on MoS₂ and WS₂ of one or more layers. A change of insulator was 1.31 eV off (root mean square), where 0.5 was allowed and predicting no change gives 1.28. The values were 1.0 eV off, and the worst, one each of TiO₂ and ZnO, 2.5 eV. Three changes of channel on silica were 0.95 eV off, against 0.57. Six conduction edges by internal photoemission were from 0.4 eV too low to 1.4 eV too high. These figures are from before hydrogen was tethered to the anions in the melt. The channel's gap, which the barrier for electrons subtracts, is unchecked, as are the density, the permittivity and the bonds.", "properties": {}}, "caveats": ["By our own rule, a cell is partly crystallised if its cations' strongest Bragg peak is over half a perfect crystal's. Glassy ones have 0.15 to 0.4 of it, and some lie between.", "The hybrid's gaps of these glasses can miss those of real films by about 2 eV either way. Silica's is 9.9 eV against a measured 8.9 (Afanas'ev and Stesmans, 2000)."], "quench_ps": 14.1, "partly_crystallised": false, "density_g_cm3": 6.654, "optical_permittivity_zz": 3.589, "gap_ev": {"r2scan": 4.716, "hse06": 5.81, "dielectric_dependent_pbe0": 6.842, "dielectric_dependent_pbe0_with_vibrations": 6.461}, "cations": {"Al": {"anions_around": 4.6, "median_bond_angstrom": 1.819}, "Hf": {"anions_around": 6.3, "median_bond_angstrom": 2.101}}, "largest_force_left_ev_angstrom": 0.022, "structure_from_learned_potential": {"lattice_angstrom": [[11.009, 0.0, 0.0], [0.0, 11.009, 0.0], [0.0, 0.0, 11.009]], "sites_fractional": [["Hf", 0.6261, 0.7214, 0.8617], ["O", 0.4359, 0.7488, 0.5163], ["O", 0.5634, 0.614, 0.722], ["Hf", 0.0367, 0.3309, 0.1599], ["Al", 0.4971, 0.4981, 0.6372], ["Hf", 0.9036, 0.743, 0.6022], ["O", 0.0018, 0.2458, 0.309], ["Al", 0.3671, 0.474, 0.8909], ["Al", 0.324, 0.3226, 0.0655], ["O", 0.5106, 0.3482, 0.5668], ["Al", 0.9129, 0.77, 0.9393], ["O", 0.3918, 0.6267, 0.9227], ["O", 0.9814, 0.8026, 0.4378], ["Al", 0.5022, 0.1413, 0.1474], ["Al", 0.3965, 0.2806, 0.6633], ["Al", 0.4752, 0.314, 0.3992], ["O", 0.8811, 0.2659, 0.5972], ["O", 0.7261, 0.8748, 0.2821], ["Al", 0.093, 0.8413, 0.7802], ["O", 0.0664, 0.507, 0.1743], ["O", 0.1843, 0.7573, 0.6018], ["O", 0.8484, 0.3463, 0.1333], ["O", 0.5321, 0.7597, 0.0359], ["Hf", 0.8742, 0.2917, 0.7985], ["O", 0.24, 0.0603, 0.2755], ["O", 0.9019, 0.6073, 0.9609], ["Al", 0.136, 0.7646, 0.4211], ["O", 0.0422, 0.2113, 0.7562], ["O", 0.7561, 0.7299, 0.7087], ["O", 0.5977, 0.2342, 0.0631], ["O", 0.5367, 0.8468, 0.7538], ["O", 0.6586, 0.5733, 0.9743], ["O", 0.2514, 0.884, 0.413], ["O", 0.4504, 0.4029, 0.775], ["Hf", 0.7995, 0.517, 0.0882], ["Hf", 0.3653, 0.0591, 0.4077], ["O", 0.7649, 0.8438, 0.9104], ["O", 0.8705, 0.0552, 0.4675], ["O", 0.3844, 0.9863, 0.5871], ["O", 0.9875, 0.9817, 0.2593], ["Al", 0.9946, 0.1021, 0.3689], ["O", 0.1425, 0.504, 0.7689], ["O", 0.8993, 0.4623, 0.7257], ["O", 0.0976, 0.1249, 0.5038], ["Hf", 0.6148, 0.7361, 0.5805], ["Hf", 0.7021, 0.3005, 0.5437], ["O", 0.9961, 0.7071, 0.7865], ["O", 0.3357, 0.2263, 0.4939], ["Hf", 0.5407, 0.8565, 0.2021], ["O", 0.5417, 0.671, 0.2778], ["Al", 0.9399, 0.4336, 0.5672], ["O", 0.2412, 0.2894, 0.6908], ["O", 0.5676, 0.5658, 0.4947], ["Al", 0.1794, 0.2582, 0.5437], ["O", 0.1691, 0.695, 0.0239], ["O", 0.6569, 0.9159, 0.5556], ["Hf", 0.1764, 0.5595, 0.5947], ["O", 0.6873, 0.3139, 0.7288], ["O", 0.1824, 0.962, 0.083], ["O", 0.7646, 0.6998, 0.4704], ["O", 0.5114, 0.9631, 0.3563], ["O", 0.3497, 0.5251, 0.5804], ["O", 0.3312, 0.6028, 0.1891], ["Al", 0.9927, 0.5409, 0.8379], ["O", 0.8283, 0.0705, 0.0327], ["O", 0.9924, 0.5935, 0.5611], ["O", 0.4432, 0.4205, 0.0291], ["O", 0.2097, 0.6214, 0.4137], ["O", 0.2193, 0.2935, 0.1765], ["Al", 0.7704, 0.0073, 0.895], ["Hf", 0.697, 0.0289, 0.3898], ["Hf", 0.9594, 0.0853, 0.6346], ["Hf", 0.3931, 0.6029, 0.3847], ["O", 0.0047, 0.9051, 0.9053], ["O", 0.0048, 0.3836, 0.9114], ["Al", 0.2182, 0.1255, 0.1276], ["Hf", 0.9947, 0.9916, 0.07], ["O", 0.8423, 0.0872, 0.7723], ["Al", 0.7558, 0.2075, 0.1049], ["O", 0.8284, 0.621, 0.2392], ["Al", 0.219, 0.8995, 0.233], ["O", 0.9199, 0.8158, 0.099], ["O", 0.5558, 0.0007, 0.1088], ["O", 0.8105, 0.4479, 0.4757], ["Al", 0.3184, 0.8413, 0.5624], ["Hf", 0.3097, 0.785, 0.9819], ["O", 0.1221, 0.7658, 0.2538], ["Al", 0.139, 0.337, 0.8145], ["O", 0.2439, 0.8497, 0.829], ["O", 0.7285, 0.1399, 0.2552], ["O", 0.3573, 0.8454, 0.1724], ["O", 0.6222, 0.1367, 0.5277], ["O", 0.0967, 0.3948, 0.5311], ["O", 0.2521, 0.3646, 0.9277], ["O", 0.4671, 0.167, 0.7442], ["Hf", 0.551, 0.0111, 0.6779], ["O", 0.3642, 0.1654, 0.0608], ["O", 0.7629, 0.2756, 0.9373], ["O", 0.6277, 0.0662, 0.8493], ["Hf", 0.5893, 0.2469, 0.8722], ["Hf", 0.8882, 0.7959, 0.2762], ["Al", 0.1694, 0.6272, 0.1699], ["O", 0.6447, 0.4887, 0.1865], ["O", 0.4603, 0.1848, 0.2992], ["O", 0.6326, 0.3556, 0.3811], ["Hf", 0.6954, 0.538, 0.3629], ["O", 0.9992, 0.9076, 0.6607], ["O", 0.0685, 0.1627, 0.0674], ["O", 0.4015, 0.4362, 0.341], ["Hf", 0.5051, 0.5809, 0.1055]]}, "structure_after_r2scan": {"lattice_angstrom": [[11.229, -0.155, 0.367], [-0.155, 10.964, -0.33], [0.367, -0.33, 10.623]], "sites_fractional": [["Hf", 0.6299, 0.7179, 0.8519], ["O", 0.4237, 0.7369, 0.5284], ["O", 0.5509, 0.6187, 0.6991], ["Hf", 0.0372, 0.3412, 0.1832], ["Al", 0.4773, 0.4972, 0.6184], ["Hf", 0.9048, 0.7203, 0.5828], ["O", 0.9819, 0.2579, 0.3349], ["Al", 0.3789, 0.4855, 0.904], ["Al", 0.338, 0.3804, 0.1347], ["O", 0.4986, 0.3388, 0.555], ["Al", 0.9074, 0.7786, 0.9283], ["O", 0.4321, 0.6391, 0.9237], ["O", 0.9882, 0.7799, 0.4139], ["Al", 0.4982, 0.1513, 0.1577], ["Al", 0.3792, 0.275, 0.6781], ["Al", 0.4933, 0.3217, 0.3834], ["O", 0.8656, 0.2512, 0.5892], ["O", 0.7167, 0.8649, 0.2808], ["Al", 0.0921, 0.8236, 0.7499], ["O", 0.0775, 0.5168, 0.1721], ["O", 0.1603, 0.7392, 0.5984], ["O", 0.849, 0.3511, 0.1619], ["O", 0.5956, 0.7551, 0.0469], ["Hf", 0.8725, 0.287, 0.7931], ["O", 0.2602, 0.0494, 0.2678], ["O", 0.9013, 0.6151, 0.9587], ["Al", 0.1472, 0.7675, 0.4093], ["O", 0.0294, 0.1916, 0.7281], ["O", 0.7466, 0.7232, 0.689], ["O", 0.6169, 0.2421, 0.0967], ["O", 0.5063, 0.8553, 0.8156], ["O", 0.6648, 0.5619, 0.9425], ["O", 0.2512, 0.8885, 0.4506], ["O", 0.4202, 0.4245, 0.757], ["Hf", 0.7958, 0.4925, 0.0512], ["Hf", 0.354, 0.0482, 0.4302], ["O", 0.7687, 0.8549, 0.8996], ["O", 0.8596, 0.0232, 0.4639], ["O", 0.3915, 0.981, 0.6133], ["O", 0.9956, 0.9919, 0.2485], ["Al", 0.9807, 0.1054, 0.3723], ["O", 0.1416, 0.5238, 0.7714], ["O", 0.9024, 0.4525, 0.7188], ["O", 0.0769, 0.1093, 0.5021], ["Hf", 0.6083, 0.727, 0.5585], ["Hf", 0.6944, 0.2946, 0.5499], ["O", 0.9788, 0.7003, 0.7689], ["O", 0.3041, 0.1963, 0.5432], ["Hf", 0.547, 0.8652, 0.1968], ["O", 0.5037, 0.6908, 0.266], ["Al", 0.9408, 0.4071, 0.5523], ["O", 0.228, 0.2892, 0.7415], ["O", 0.5631, 0.5563, 0.4603], ["Al", 0.1476, 0.2287, 0.6043], ["O", 0.2043, 0.6986, 0.9933], ["O", 0.6399, 0.9072, 0.5802], ["Hf", 0.1676, 0.5439, 0.578], ["O", 0.677, 0.3184, 0.7384], ["O", 0.1921, 0.9855, 0.0548], ["O", 0.7665, 0.6926, 0.4473], ["O", 0.5063, 0.9559, 0.37], ["O", 0.3404, 0.5066, 0.5462], ["O", 0.3323, 0.5602, 0.162], ["Al", 0.9861, 0.5451, 0.8265], ["O", 0.8338, 0.0894, 0.0426], ["O", 0.9935, 0.5678, 0.5333], ["O", 0.4711, 0.4141, 0.0093], ["O", 0.2137, 0.6186, 0.3984], ["O", 0.2125, 0.3056, 0.2106], ["Al", 0.7545, 0.0185, 0.9147], ["Hf", 0.6846, 0.0133, 0.411], ["Hf", 0.9381, 0.0568, 0.6302], ["Hf", 0.3889, 0.591, 0.3727], ["O", 0.0202, 0.8993, 0.8918], ["O", 0.9994, 0.3899, 0.9109], ["Al", 0.2281, 0.1489, 0.1358], ["Hf", 0.0046, 0.0051, 0.0601], ["O", 0.8282, 0.091, 0.7837], ["Al", 0.7599, 0.2093, 0.1515], ["O", 0.8389, 0.6116, 0.2196], ["Al", 0.2373, 0.9065, 0.1829], ["O", 0.9202, 0.8279, 0.0917], ["O", 0.5613, 0.0139, 0.1133], ["O", 0.807, 0.441, 0.4849], ["Al", 0.3101, 0.8356, 0.5983], ["Hf", 0.3369, 0.7989, 0.93], ["O", 0.1658, 0.7728, 0.2368], ["Al", 0.1527, 0.383, 0.856], ["O", 0.2518, 0.8454, 0.7728], ["O", 0.738, 0.1344, 0.2933], ["O", 0.3746, 0.8513, 0.1128], ["O", 0.6193, 0.1277, 0.5577], ["O", 0.0973, 0.3698, 0.5489], ["O", 0.2509, 0.4163, 0.9749], ["O", 0.4625, 0.1856, 0.7717], ["Hf", 0.5367, 0.0167, 0.7103], ["O", 0.3757, 0.2043, 0.0814], ["O", 0.7607, 0.3319, 0.9438], ["O", 0.6199, 0.086, 0.8768], ["Hf", 0.5843, 0.2697, 0.903], ["Hf", 0.8772, 0.7864, 0.268], ["Al", 0.1874, 0.6278, 0.14], ["O", 0.6491, 0.5006, 0.1761], ["O", 0.4595, 0.1758, 0.3229], ["O", 0.6468, 0.3455, 0.3688], ["Hf", 0.7234, 0.518, 0.351], ["O", 0.9861, 0.8875, 0.6477], ["O", 0.0782, 0.1803, 0.0746], ["O", 0.4196, 0.4171, 0.2907], ["Hf", 0.5259, 0.5894, 0.0946]]}, "run_times": ["r²SCAN and HSE06 on the channel in our DFT code, 2 runs (3 to 12 atoms): 24 to 45 s each on 16 vCPUs (AMD EPYC, Intel Xeon).", "melt, quench and vibrations of the glass with PET-MAD, 6 runs (110 atoms): 1,183 to 3,055 s each on 4 vCPUs (AMD EPYC, Intel Xeon).", "r²SCAN relaxation of the glass in our DFT code, 6 runs (110 atoms): 103 to 421 s each on 16 vCPUs (AMD EPYC, Intel Xeon).", "levels of the glass in our DFT code, once with HSE06 and twice with dielectric-dependent PBE0, 6 runs (110 atoms): 289 to 497 s each on 16 vCPUs (AMD EPYC).", "melt and quench of the film with PET-MAD, 16 runs (144 atoms): 2,312 to 3,103 s each on 4 vCPUs (AMD EPYC).", "relaxation of the sheet on the film with PET-MAD and D3, 16 runs (180 atoms): 333 to 708 s each on 4 vCPUs (AMD EPYC, Intel Xeon).", "r²SCAN+rVV10 relaxation of the stack in our DFT code, 16 runs (180 atoms): 97 to 566 s each on 16 vCPUs (AMD EPYC, Intel Xeon)."]}